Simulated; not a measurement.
{"material": "amorphous Al₆₃Hf₃₇ oxide", "family": "optical oxide films and glasses", "design": {"base": "Al", "second": "Hf", "second_percent": 37, "third": null, "third_percent": 0, "fourth": null, "fourth_percent": 0}, "nominal_atomic_percent": {"Al": 23.46, "Hf": 13.78, "O": 62.76}, "method": "One cell of this glass, which learned potentials quenched from the melt and DFT then relaxed. One cell's values scatter about the glass's. Springs kept the hot anions from pairing. So fast a quench leaves more disorder than a real glass has, and the composition may really crystallise or unmix. VASP then calculated the cells in r²SCAN+rVV10 at one k-point, without spin. A cell counts as relaxed if no force is over 0.15 eV/Å. A learned potential proposes how the ions follow a strain or a field, and directions in which it slides are pinned. That can leave one cell's modulus a fifth too high. The moduli are Voigt's averages, an upper bound. Neighbours are counted within 1.32 times the cation's usual distance to its three nearest anions, and their means are over the cations. The mean bond length averages each kind of bond's median. The formation energy is from the elements' crystals and molecules, whose runs had their own cutoff and k-meshes, with no correction. The electrons' responses are plain r²SCAN's. The spectrum is of independent electrons on a finer mesh, with the empty bands raised by HSE06's shift. Tauc's line is fitted where α is 30,000 to 200,000 per cm, and no gap is given where it ends well below the cells' lowest transitions. The index is at 633 nm, from ε∞ in a finite field, with that spectrum's dispersion.", "check_against_measurements": {"summary": "Against measurements on dense films and bulk glasses of oxides and oxynitrides, this method's mean error, and its root-mean-square error in a change, were: density 1% low and 5% (45 cases); Young's modulus 18% low and 21% (29 cases); index 1% high and 3% (34 cases); dielectric constant κ 3% low and 37% (76 cases); Tauc gap 13% low and 23% (31 cases, and 1 with no value). Over amorphous materials of all sorts, they were 1% high and 2% for 50 bond lengths, and 1% high and 13% for 53 coordination numbers. No formation energy or thermal conductivity was compared.", "properties": {"density": {"bar": "met", "least_change_taken_as_resolved": "12%"}, "Young's modulus": {"bar": "missed, with an error in a change of 21% (23% among films), against a bar of 11% and 64% for predicting no change", "least_change_taken_as_resolved": "26%"}, "refractive index": {"bar": "missed, with an error in a change of 4.1% among films, against a bar of 3.5% and 19% for predicting no change", "least_change_taken_as_resolved": "7%"}, "dielectric constant κ": {"bar": "missed, with an error in a change of 37% (45% among films), against a bar of 15% and 90% for predicting no change", "least_change_taken_as_resolved": "57%"}, "Tauc gap": {"bar": "missed, with an error in a change of 23%, against a bar of 9% and 39% for predicting no change", "least_change_taken_as_resolved": "26%"}, "mean bond length": {"bar": "missed, with an error in a change of 2.7% among films, against a bar of 2% and 22% for predicting no change", "least_change_taken_as_resolved": "4%"}, "mean coordination number": {"bar": "missed, with an error in a change of 13% (15% among films), against a bar of 10% and 69% for predicting no change", "least_change_taken_as_resolved": "17%"}}}, "atoms_in_the_cell": {"Al": 24, "Hf": 14, "O": 64}, "density_g_per_cm3": 6.408, "youngs_modulus_gpa": 199.181, "mean_coordination": 5.579, "mean_bond_length_angstrom": 1.957, "formation_energy_ev_per_atom": -3.434, "bulk_modulus_gpa": 147.74, "shear_modulus_gpa": 78.092, "failures": [], "structure_from_the_learned_potential": {"cubic_cell_side_angstrom": 10.282, "positions_angstrom": {"Al": [[6.946, 1.405, 1.759], [3.296, 2.217, 9.487], [3.857, 2.721, 2.489], [9.09, 4.676, 6.828], [1.914, 4.024, 7.655], [8.59, 6.285, 4.228], [5.841, 6.918, 8.218], [6.657, 3.602, 5.692], [7.677, 9.128, 10.179], [9.974, 8.027, 1.855], [7.41, 6.229, 0.324], [7.562, 8.605, 2.882], [9.257, 1.036, 9.667], [4.48, 5.147, 5.62], [1.55, 1.69, 3.864], [2.914, 0.264, 7.197], [0.158, 5.893, 9.629], [0.589, 5.347, 2.345], [8.37, 3.707, 1.195], [2.163, 4.265, 4.415], [9.22, 3.07, 3.907], [4.197, 2.407, 5.978], [5.409, 10.261, 8.587], [5.696, 8.175, 5.962]], "Hf": [[7.573, 0.812, 6.384], [0.279, 1.774, 6.6], [6.28, 3.448, 8.823], [2.193, 10.256, 1.701], [1.055, 9.151, 9.111], [2.431, 7.074, 7.04], [5.67, 5.611, 2.769], [0.09, 8.91, 4.934], [8.754, 7.806, 7.498], [0.965, 2.731, 0.979], [3.339, 5.288, 0.149], [5.045, 0.16, 3.983], [2.98, 7.56, 3.53], [4.459, 8.229, 0.595]], "O": [[2.144, 3.314, 2.726], [5.095, 3.78, 6.766], [9.94, 3.865, 2.39], [4.568, 6.626, 6.714], [6.089, 4.823, 4.646], [1.866, 5.64, 8.613], [1.677, 5.753, 3.617], [8.864, 1.937, 5.3], [9.118, 9.376, 9.029], [1.237, 0.413, 7.744], [2.565, 5.026, 6.138], [0.778, 3.046, 4.735], [7.617, 3.763, 7.164], [3.11, 1.017, 3.384], [9.058, 1.465, 7.912], [1.281, 8.627, 2.637], [3.872, 0.83, 8.636], [3.027, 1.807, 0.907], [2.589, 2.479, 6.912], [6.554, 9.672, 5.356], [4.272, 6.81, 9.377], [4.484, 8.524, 4.654], [6.427, 5.382, 9.191], [9.409, 7.155, 5.517], [1.799, 3.104, 9.322], [6.614, 10.024, 2.694], [8.974, 5.301, 0.194], [3.309, 6.758, 1.56], [0.585, 7.868, 7.612], [4.119, 6.045, 4.096], [0.376, 7.546, 0.163], [1.88, 7.877, 5.25], [4.304, 3.651, 9.36], [2.697, 9.172, 0.066], [5.542, 8.803, 7.662], [0.656, 0.513, 0.069], [9.474, 2.678, 0.129], [9.213, 9.038, 3.338], [0.239, 3.744, 7.165], [6.123, 1.963, 5.282], [5.835, 9.568, 10.147], [7.99, 0.495, 0.527], [3.77, 3.393, 4.534], [9.041, 9.584, 6.306], [7.004, 7.07, 6.703], [8.041, 2.484, 2.67], [1.295, 5.018, 0.728], [1.021, 0.475, 5.091], [6.895, 2.841, 0.301], [7.291, 5.001, 1.841], [4.385, 4.343, 1.71], [3.924, 9.188, 2.359], [9.377, 5.921, 8.04], [2.888, 8.837, 7.748], [8.238, 8.113, 1.26], [8.751, 4.607, 4.936], [6.405, 1.305, 8.019], [9.652, 6.52, 2.773], [4.011, 0.641, 5.875], [5.945, 7.02, 1.267], [7.09, 7.126, 3.732], [5.336, 1.768, 2.506], [7.353, 7.583, 9.231], [0.685, 1.219, 2.418]]}}, "structure_relaxed_by_dft": {"cubic_cell_side_angstrom": 10.262, "positions_angstrom": {"Al": [[6.916, 1.399, 1.74], [3.286, 2.212, 9.474], [3.841, 2.723, 2.49], [9.091, 4.686, 6.824], [1.933, 4.008, 7.643], [8.55, 6.258, 4.228], [5.844, 6.911, 8.196], [6.701, 3.632, 5.665], [7.661, 9.112, 10.162], [9.941, 8.009, 1.861], [7.393, 6.223, 0.339], [7.54, 8.599, 2.893], [9.231, 1.036, 9.643], [4.483, 5.137, 5.612], [1.544, 1.682, 3.875], [2.901, 0.313, 7.172], [0.152, 5.881, 9.626], [0.569, 5.335, 2.338], [8.338, 3.694, 1.196], [2.17, 4.266, 4.401], [9.198, 3.039, 3.89], [4.247, 2.395, 5.951], [5.395, 10.24, 8.551], [5.724, 8.144, 5.916]], "Hf": [[7.546, 0.803, 6.36], [0.267, 1.777, 6.588], [6.267, 3.445, 8.789], [2.168, 10.242, 1.704], [1.064, 9.147, 9.093], [2.455, 7.068, 7.043], [5.631, 5.611, 2.754], [0.099, 8.869, 4.937], [8.746, 7.796, 7.501], [0.959, 2.731, 0.98], [3.338, 5.283, 0.126], [5.015, 0.139, 3.946], [2.96, 7.538, 3.523], [4.446, 8.231, 0.597]], "O": [[2.13, 3.311, 2.726], [5.108, 3.79, 6.752], [9.909, 3.852, 2.387], [4.578, 6.62, 6.698], [6.075, 4.832, 4.626], [1.878, 5.629, 8.606], [1.646, 5.749, 3.613], [8.848, 1.909, 5.279], [9.102, 9.362, 9.012], [1.228, 0.439, 7.751], [2.573, 5.01, 6.135], [0.769, 3.039, 4.733], [7.622, 3.777, 7.169], [3.089, 1.002, 3.382], [9.02, 1.462, 7.893], [1.266, 8.604, 2.647], [3.864, 0.827, 8.632], [3.012, 1.802, 0.91], [2.613, 2.451, 6.897], [6.555, 9.65, 5.295], [4.257, 6.82, 9.341], [4.492, 8.474, 4.622], [6.4, 5.377, 9.187], [9.407, 7.104, 5.512], [1.79, 3.097, 9.3], [6.588, 10.003, 2.655], [8.95, 5.29, 0.211], [3.329, 6.734, 1.567], [0.595, 7.861, 7.591], [4.068, 5.995, 4.09], [0.374, 7.534, 0.177], [1.891, 7.849, 5.25], [4.283, 3.652, 9.324], [2.687, 9.148, 0.07], [5.581, 8.795, 7.616], [0.65, 0.513, 0.084], [9.45, 2.679, 0.121], [9.191, 9.018, 3.349], [0.255, 3.745, 7.149], [6.125, 1.991, 5.285], [5.823, 9.546, 10.111], [7.968, 0.496, 0.52], [3.766, 3.368, 4.517], [9.016, 9.548, 6.296], [7.015, 7.032, 6.683], [8.016, 2.462, 2.66], [1.294, 5.009, 0.731], [1.03, 0.461, 5.102], [6.868, 2.833, 0.295], [7.26, 4.98, 1.86], [4.364, 4.326, 1.694], [3.905, 9.181, 2.351], [9.38, 5.916, 8.045], [2.892, 8.852, 7.722], [8.213, 8.096, 1.266], [8.694, 4.569, 4.934], [6.375, 1.319, 7.993], [9.608, 6.499, 2.773], [4.036, 0.63, 5.859], [5.935, 7.017, 1.259], [7.062, 7.124, 3.743], [5.308, 1.756, 2.493], [7.348, 7.568, 9.213], [0.669, 1.223, 2.43]]}}, "run_times": ["melt and quench on the learned potential PET-MAD-S 1.6 (with VASP's single points, to correct its pressure), 3 runs (102 atoms): 5,782 to 7,829 s each on 4 vCPUs (AMD EPYC).", "r²SCAN+rVV10 relaxation in VASP, 6 runs (102 atoms): 198 to 1,092 s each on 16 vCPUs (AMD EPYC, Intel Xeon).", "r²SCAN response to a field in VASP, 4 runs (102 atoms): 1,119 to 1,566 s each on 16 vCPUs (AMD EPYC, Intel Xeon).", "r²SCAN+rVV10 force constants in VASP, 4 runs (102 atoms): 394 to 479 s each on 16 vCPUs (AMD EPYC, Intel Xeon).", "r²SCAN+rVV10 elastic constants in VASP, 6 runs (102 atoms): 579 to 1,401 s each on 16 vCPUs (Intel Xeon).", "HSE06 levels in VASP, 4 runs (102 atoms): 125 to 229 s each on 16 vCPUs (AMD EPYC).", "r²SCAN optical spectrum in VASP, 4 runs (102 atoms): 410 to 912 s each on 16 vCPUs (AMD EPYC, Intel Xeon).", "melt and quench on the learned potential PET-MAD-S 1.6, 3 runs (102 atoms): 8,857 to 9,044 s each on 4 vCPUs (AMD EPYC)."]}